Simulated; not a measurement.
{"formula": "Mg2SnSiAs4", "space_group": "I-4", "property": "point defect", "of": {"defect": "Al on Si's site"}, "method": {"name": "HSE06 supercell at one k-point, with the atoms held where r²SCAN+rVV10 left them after a search in PBEsol, and corrected for its size", "program": "VASP 6.6.1, with our DFT code for the band gap and the permittivities, and pydefect 0.10.1 for the correction"}, "notes": ["Charges from +1 to −1 were calculated, in a supercell of 48 atoms whose images lie 11.0 Å apart. There, at one mean-value k-point, away from Γ, VASP relaxed nine defect structures with PBEsol, and then, with r²SCAN+rVV10, the best at each charge that the defect held. A relaxation stops, often at its first step in the second functional, once it is predicted to gain under 4 meV more in the first or 8 meV in the second, and that gain is counted. One that runs out of steps may have up to 50 meV left. The size correction (after Kumagai and Oba) uses a static permittivity of 11.3 to 11.8 by axis.", "This Al has no valence electron left to give once the defect's charge is −1, so at +1 the further holes are on the host's atoms. Only the nearest neighbours are listed, so longer bonds may be left out.", "The remaining notes are on the crystal's structure and ground state.", "The gap in r²SCAN+rVV10 is typically 20 to 30% too narrow, by our tests."], "caution": "Some of these results are doubtful; see the notes after them.", "values": {"host_band_gap_eV": 1.89, "stable_charges": [1, 0, -1], "transition_levels": [{"charges": "+1/0", "above_valence_band_eV": null, "below_conduction_band_eV": null}, {"charges": "0/-1", "above_valence_band_eV": null, "below_conduction_band_eV": null}]}, "structure": {"cell": {"a": 5.979, "c": 11.294}, "sites": [["Mg", "2a", 0, 0, 0], ["Mg", "2c", 0, 0.5, 0.25], ["Sn", "2b", 0, 0, 0.5], ["Si", "2d", 0, 0.5, 0.75], ["As", "8g", 0.2297, 0.268, 0.8665]], "relaxed_in": "r²SCAN+rVV10", "starting_structure": "a calculated one from the Open Quantum Materials Database"}, "ground_state": {"method": "r²SCAN+rVV10", "program": "our DFT code", "energy_above_hull_meV_per_atom": 3, "magnetic_order": "none"}, "notes_on_the_results": {"notes": ["VASP then ran HSE06 on three of the defect's structures and on the perfect cell, with the atoms held. Those are the states that were stable in r²SCAN or might become so, and the hybrid hasn't tested any other charge. The valence-band top is the perfect cell's highest level, moved by r²SCAN's step from its k-point to the true top, and the gap of 1.9 eV is HSE06's by our DFT code. These values leave out spin–orbit coupling, which narrows the ground state's gap by 0.06 eV.", "A carrier is widely spread in the hybrid. In so small a cell its exchange with itself and the size correction then make its level too deep, so that isn't settled. In our tests such acceptors came out 0.15 to 0.35 eV deeper than measured.", "As the Fermi level rises through the gap, the defect's charge goes from +1 to 0, then −1. (+1/0) isn't settled, and came out 0.05 eV above the valence-band top and 1.84 eV below the conduction-band bottom. (0/−1) isn't settled, and came out 0.19 eV above the valence-band top and 1.70 eV below the conduction-band bottom.", "Counting from the valence-band top, the study from r²SCAN+rVV10's energies, in the same gap, has (0/−1) at 0.07 eV.", "At a charge of −1, it has 4 As at 2.43 Å, where Si had 4 As at 2.35 Å. At a charge of 0, with one unpaired electron and 56% of the atoms' spin on eight As, it has 4 As at 2.42 to 2.45 Å, where Si had 4 As at 2.35 Å. At a charge of +1, it has 4 As at 2.36 to 2.48 Å, where Si had 4 As at 2.35 Å, and lies 0.4 Å off the site, and 2 As atoms have moved 0.7 to 0.8 Å off their sites, and two As have formed a bond of 2.64 Å.", "At a charge of 0 a carrier has a wide orbital, which in so small a cell gains up to 0.11 eV too much by exchange with itself, so it may be bound that much less."], "on_the_method": {"known_error": "Only two deep acceptors' levels were checked, which were 0.06 and 0.13 eV deeper than measured."}}, "run_times": {"this_property": ["Our DFT code, r²SCAN single point, 2 runs (8 atoms): 8 s (4×4×4 k-mesh) and 13 s (200 k-points) on 4 vCPUs (AMD EPYC).", "Our DFT code, r²SCAN single point with band energies, 2 runs (8 atoms, 4×4×4 k-mesh): 10 s (bands at 18 k-points) and 19 s (bands at 62 k-points) on 4 vCPUs (AMD EPYC).", "Our DFT code, HSE06 single point with band energies (8 atoms, 4×4×4 k-mesh, bands at 3 k-points): 59 s on 16 vCPUs (AMD EPYC).", "Our DFT code, r²SCAN single point with band energies (8 atoms, 5×5×5 k-mesh, bands at 4 k-points): 9 s on 4 vCPUs (AMD EPYC).", "Our DFT code, r²SCAN DFPT Γ-point phonons, permittivity and Born charges with their ground state (8 atoms, 75 k-points, 7×7×7 k-mesh for the density and further k-points of its own for the field's response): 69 s on 16 vCPUs (AMD EPYC).", "pydefect, finite-size charge corrections, 11 runs: 2 to 3 s each on 4 vCPUs (AMD EPYC), summing to 24 s.", "Its runs, timed or not, include those on the perfect crystal, and the semilocal search for the defect's structures."]}}